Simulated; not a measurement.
{"film": "amorphous Zr₂Al₂O₇", "guest": "Co", "method": "Plane-wave PAW DFT in our DFT code, at Γ, in fixed periodic cells with one added atom of the guest. Many starts were proposed by a learned potential, and r²SCAN found every structure here, with a cutoff of 330 eV, coarse grids and a held total spin. Energies are single points at those structures, with a free spin and the program's search for lower electronic states, in r²SCAN, r²SCAN+rVV10 and PBEsol at 570 eV, and in HSE06 and DD-PBE0 at 510 eV. (The cutoffs are smooth, and the program's warnings quote their upper ends, 10% higher.) Another method may prefer another site, spin or path than r²SCAN's. DD-PBE0 is PBE0 with 1/ε∞ of exact exchange, here 0.26. A full shell with a wide gap was tested for a magnetic state only in r²SCAN. There is no spin–orbit coupling, and no thermal or zero-point term. A cell's highest filled and lowest empty Kohn–Sham levels are given where they lie at the guest, shifted for its images, which can put them outside the gap.", "cells": "The film is modelled by 6 periodic cells, with no surface, which were chosen from 8 for a low energy and a wide gap. First the learned potential PET-MAD-S 1.6 quenched them from the melt at a median rate of about 60 K/ps, with springs to keep hot anions from pairing. r²SCAN, in an earlier build of our DFT code, then aged each by keeping whichever of over 100 local disturbances lowered it, and r²SCAN+rVV10 relaxed it to zero stress. This record uses 2 of them.", "check_against_measurements": "We found no measured energy of solution or charge level to check these against. Ten ions' bonds in silica, two silicate glasses and As₂Se₃ were a mean of 3.7% from those in X-ray absorption, and mostly too long, which missed our mark of 3%. The measured ions have compensating charges nearby, which these lack, and six are in a glass of another composition.", "known_errors": "Cells scatter by a median 0.14 eV, and in 10 trials another seed's first search moved the stablest energy by a mean of 0.15 eV (each about 6% of a typical one), and at worst by 0.65 eV. In cells four times as large, 9 energies at charge +1 moved by a mean of 0.02 eV (about 1%), 16 at +2 by 0.10 eV (2%), and 10 at higher charges by 0.25 eV (5%), and at worst by 0.53 eV. About a tenth of charged sites have a potential that is centred away from the guest, and can be further off. VASP's r²SCAN, at the same structures, differed from 21 energies of solution by a mean of 0.04 eV (1.5%). A search twice as hard found a site over 0.1 eV lower for 16 of 81 charges, and ended that much higher for 3. Real films have rarer and deeper sites, and other defects, than a few small cells do, and their density may differ.", "film_alone": {"atoms_in_a_cell": {"Al": 20, "O": 70, "Zr": 20}, "density_g_per_cm3": 4.74, "r²SCAN_permittivity_at_Γ_as_a_median_of_three_cells": {"static": 15.85, "optical": 3.91}, "gap_at_Γ_eV": {"r²SCAN": 4.27, "r²SCAN+rVV10": 4.26, "PBEsol": 3.74, "HSE06": 5.4, "DD-PBE0": 6.26}}, "definitions": "An energy of solution is that of moving one atom from its own crystal (ferromagnetic hcp Co, relaxed in each semilocal method on a dense mesh), or from the vacuum, to the lowest site found in a cell. Any electrons go to or from the middle of that method's gap. A real contact sets another Fermi level, and each eV higher adds the charge × 1 eV, so a negative energy needn't mean that the metal dissolves. A charge is the whole cell's, and needn't be the guest's oxidation state. Its images are corrected by Kumagai and Oba's scheme. Charges from −1 to +3 were tried. A learned potential relaxed over 100 starts in a cell, in its voids and its bonds, and at each charge r²SCAN relaxed the lowest few and some others. In cell 1 r²SCAN also started from low sites found there for W, Ir and Pt. In cell 2 r²SCAN also started from low sites found there for Ti, Sn and Al. The guest replaces no atom, so a slow reaction with the film could end lower. A charge has values only if r²SCAN leaves no loose electron, hole or spin in the film in at least half of the cells, though the film's own bonds may take up or give a pair of electrons. A level under 0 or over the gap lies in a band. Two of the film's atoms count as bonded up to 0.33 Å over their covalent radii's sum, unless both are Si, Ge, B or P and they share two or more N, O or C neighbours. A bond is listed as broken or made only if their distance also changes by over 0.5 Å, and a metal's contacts with metals, Si or Ge aren't listed.", "stablest_charge_at_mid-gap": {"r²SCAN": "+2", "r²SCAN+rVV10": "+2", "PBEsol": "+2", "HSE06": "+2", "DD-PBE0": "+2"}, "its_mean_energy_of_solution_eV": {"from_its_crystal": {"r²SCAN": 0.71, "r²SCAN+rVV10": 0.6, "PBEsol": 1.61}, "from_the_free_atom": {"r²SCAN": -3.91, "r²SCAN+rVV10": -4.3, "PBEsol": -4.21, "HSE06": -3.81, "DD-PBE0": -3.87}}, "references'_moments_μB": {"the_free_atom": 3.0, "an_atom_of_its_crystal": {"r²SCAN": 1.8, "r²SCAN+rVV10": 1.7, "PBEsol": 1.6}}, "mean_charge_levels_over_the_valence_edge_eV": {"r²SCAN": {"+3/+2": 1.15, "+2/+1": 2.43, "+1/−1": 3.52}, "r²SCAN+rVV10": {"+3/+2": 1.13, "+2/+1": 2.45, "+1/−1": 3.49}, "PBEsol": {"+3/+2": 1.37, "+2/+1": 1.92, "+1/0": 2.92, "0/−1": 3.26}, "HSE06": {"+3/+2": 1.47, "+2/+1": 3.46, "+1/−1": 4.39}, "DD-PBE0": {"+3/+2": 1.87, "+2/+1": 3.94, "+1/−1": 4.85}}, "methods_agree_on": {"the_stablest_charge": true, "the_sign_from_its_crystal": true, "the_sign_from_the_free_atom": true}, "by_charge": {"−1": {"mean_from_its_crystal_eV": {"r²SCAN": 3.76, "r²SCAN+rVV10": 3.65, "PBEsol": 4.11}, "mean_from_the_free_atom_eV": {"r²SCAN": -0.86, "r²SCAN+rVV10": -1.24, "PBEsol": -1.71, "HSE06": 0.34, "DD-PBE0": 0.38}, "r²SCAN_lowest_sites": {"cell 1": {"from_its_crystal_eV": 3.8, "charge_correction_in_that_eV": 0.04, "film's_bonds_changed": {"broken": {"Al–O": 1, "Zr–O": 4}, "made": {"Al–O": 2, "Zr–O": 2}}, "neighbours_Å": "O 1.95, O 2.06, O 2.28, Zr 2.58, Al 2.61, Zr 2.64", "guest's_Bader_charge_e": 0.08, "cell's_moment_μB": 2.0, "guest's_Hirshfeld_moment_μB": 1.82, "highest_filled_level": {"over_the_film's_valence_edge_eV": 2.82, "share_on_the_guest": 0.31}, "atoms_within_3.6_Å_of_the_guest_xyz": "O 1.81 -0.11 0.69; O 0.11 1.70 -1.16; O -0.68 -2.07 -0.66; Zr -1.59 -0.39 2.00; Al 1.01 -1.99 -1.36; O 0.14 -0.67 -2.53; Zr -1.91 1.73 -0.57; Al 1.33 -0.26 2.37; Al -1.72 -1.10 -1.84; O 0.18 -1.57 2.42; O 0.14 0.93 2.97; O -1.94 1.99 1.44; O 2.30 2.41 0.15; O -2.68 0.45 -2.00; Zr 1.08 1.14 -3.03; O 2.83 -1.27 -1.50; Zr 3.42 0.67 -0.30; O 1.80 -3.04 -0.13; O -3.41 -0.21 0.94"}, "cell 2": {"from_its_crystal_eV": 3.73, "charge_correction_in_that_eV": 0.09, "film's_bonds_changed": {"broken": {"Al–O": 3, "Zr–O": 10}, "made": {"Al–O": 5, "Zr–O": 8}}, "neighbours_Å": "O 2.02, O 2.04, O 2.13, O 2.20, O 2.24", "guest's_Bader_charge_e": 0.9, "cell's_moment_μB": 2.0, "guest's_Hirshfeld_moment_μB": 2.02, "highest_filled_level": {"over_the_film's_valence_edge_eV": 3.0, "share_on_the_guest": 0.87}, "atoms_within_3.6_Å_of_the_guest_xyz": "O 0.98 0.99 -1.47; O -1.36 1.43 0.52; O 1.77 -1.15 -0.25; O 1.08 0.29 1.90; O -1.58 0.00 -1.59; Zr 0.55 -2.64 0.52; Al -2.53 1.17 -0.76; O -0.92 -2.03 1.85; Zr 2.71 0.08 -1.85; Zr 3.09 -0.65 1.35; Al -1.27 -0.58 -3.15; Al 1.24 2.66 -1.83; Zr 0.20 -1.03 3.36; O 3.23 1.30 0.61; Zr -1.74 2.03 2.33; O 1.72 -2.26 2.21"}}}, "0": {"mean_from_its_crystal_eV": {"r²SCAN": 2.41, "r²SCAN+rVV10": 2.31, "PBEsol": 2.72}, "mean_from_the_free_atom_eV": {"r²SCAN": -2.22, "r²SCAN+rVV10": -2.58, "PBEsol": -3.1, "HSE06": -1.25, "DD-PBE0": -1.23}, "r²SCAN_lowest_sites": {"cell 1": {"from_its_crystal_eV": 2.53, "film's_bonds_changed": "none", "neighbours_Å": "O 1.94, O 1.97, O 2.21, O 2.26, O 2.27, Zr 2.62, Zr 2.69", "guest's_Bader_charge_e": 0.42, "cell's_moment_μB": 1.0, "guest's_Hirshfeld_moment_μB": 1.34, "highest_filled_level": {"over_the_film's_valence_edge_eV": 2.29, "share_on_the_guest": 0.64}, "atoms_within_3.6_Å_of_the_guest_xyz": "O -1.85 0.60 0.04; O 1.70 -0.51 0.86; O -0.12 -1.28 -1.80; O 1.24 1.66 -0.90; O -0.55 -2.08 0.72; Zr 0.26 -0.91 2.44; Zr 1.91 1.52 1.04; Al 0.46 -2.55 -0.70; Zr -0.70 2.58 -0.32; Zr -2.11 -0.46 -1.70; O -0.80 1.56 -2.38; Al -2.44 0.91 1.88; Al 0.98 1.63 -2.64; O 1.20 0.99 2.88; O -1.53 2.50 1.58; O 2.21 -2.53 -0.53; O -1.38 0.24 3.19; O 0.89 3.28 1.13"}, "cell 2": {"from_its_crystal_eV": 2.29, "film's_bonds_changed": {"broken": {"Al–O": 3, "Zr–O": 1}, "made": {"Al–O": 3, "Zr–O": 2}}, "neighbours_Å": "O 1.99, O 2.07, O 2.07, O 2.19", "guest's_Bader_charge_e": 0.9, "cell's_moment_μB": 3.0, "guest's_Hirshfeld_moment_μB": 1.97, "atoms_within_3.6_Å_of_the_guest_xyz": "O -1.02 1.53 0.75; O 1.22 -1.62 -0.41; O -1.31 -1.13 -1.14; O -0.45 -0.88 1.95; O 2.22 0.00 1.51; O 0.32 2.17 -1.62; Zr 0.40 -1.29 -2.39; Zr -2.17 0.44 1.92; Al -0.42 3.00 -0.02; Al 2.79 -1.19 0.39; Al 0.64 -3.28 0.02; O 2.92 1.66 -0.55; Zr 1.03 -0.07 3.27; O -0.39 0.48 -3.39; O 2.11 -0.08 -2.83; O 1.34 3.27 0.36; O 1.20 1.91 2.75"}}}, "+1": {"mean_from_its_crystal_eV": {"r²SCAN": 1.0, "r²SCAN+rVV10": 0.92, "PBEsol": 1.66}, "mean_from_the_free_atom_eV": {"r²SCAN": -3.62, "r²SCAN+rVV10": -3.97, "PBEsol": -4.16, "HSE06": -3.05, "DD-PBE0": -3.06}, "r²SCAN_lowest_sites": {"cell 1": {"from_its_crystal_eV": 1.16, "charge_correction_in_that_eV": 0.09, "film's_bonds_changed": {"broken": {"Zr–O": 2}, "made": {"Al–O": 1, "Zr–O": 2}}, "neighbours_Å": "O 2.02, O 2.03, O 2.05, O 2.12, O 2.17, Zr 2.55", "guest's_Bader_charge_e": 0.89, "cell's_moment_μB": 2.0, "guest's_Hirshfeld_moment_μB": 1.9, "highest_filled_level": {"over_the_film's_valence_edge_eV": 2.21, "share_on_the_guest": 0.81}, "atoms_within_3.6_Å_of_the_guest_xyz": "O 1.46 -1.26 -0.60; O -0.22 -0.34 1.99; O 0.04 0.83 -1.87; O -1.60 1.39 0.10; O 1.05 1.85 0.39; Zr 2.11 0.83 -1.17; O -0.72 -1.66 -1.94; Al -2.84 -0.02 -0.10; Zr -1.32 1.58 2.16; Zr -0.38 2.75 -1.19; Al -1.18 -0.12 -2.90; O -2.56 -1.84 0.03; Al 1.20 -1.00 2.75; Zr -1.61 -1.99 1.91; O -2.69 -0.14 1.78; O 2.42 0.29 2.41; O -2.92 0.01 -1.95; Zr 1.24 -2.13 -2.51"}, "cell 2": {"from_its_crystal_eV": 0.84, "charge_correction_in_that_eV": 0.11, "film's_bonds_changed": {"broken": {"Al–O": 2, "Zr–O": 1}, "made": {"Al–O": 3, "Zr–O": 1}}, "neighbours_Å": "O 1.98, O 2.06, O 2.10, O 2.16, Zr 2.66", "guest's_Bader_charge_e": 0.9, "cell's_moment_μB": 2.0, "guest's_Hirshfeld_moment_μB": 1.95, "highest_filled_level": {"over_the_film's_valence_edge_eV": 2.43, "share_on_the_guest": 0.86}, "atoms_within_3.6_Å_of_the_guest_xyz": "O -1.05 1.52 0.71; O 1.18 -1.63 -0.44; O -1.39 -1.09 -1.14; O -0.46 -0.92 1.90; O 2.21 -0.01 1.44; Zr 0.28 -1.24 -2.34; O 0.29 2.12 -1.66; Zr -2.20 0.41 1.86; Al -0.44 2.98 -0.06; Al 2.77 -1.19 0.31; Al 0.62 -3.30 -0.01; Zr 1.02 -0.13 3.19; O 2.89 1.62 -0.63; O -0.42 0.47 -3.44; O 1.21 1.87 2.71; O 1.33 3.24 0.30; O 2.08 -0.17 -2.92"}}}, "+2": {"mean_from_its_crystal_eV": {"r²SCAN": 0.71, "r²SCAN+rVV10": 0.6, "PBEsol": 1.61}, "mean_from_the_free_atom_eV": {"r²SCAN": -3.91, "r²SCAN+rVV10": -4.3, "PBEsol": -4.21, "HSE06": -3.81, "DD-PBE0": -3.87}, "r²SCAN_lowest_sites": {"cell 1": {"from_its_crystal_eV": 1.03, "charge_correction_in_that_eV": 0.4, "film's_bonds_changed": {"broken": {"Zr–O": 3}, "made": {"Al–O": 1, "Zr–O": 2}}, "neighbours_Å": "O 1.95, O 1.96, O 2.00, O 2.04, O 2.16, O 2.50, Zr 2.72", "guest's_Bader_charge_e": 1.3, "cell's_moment_μB": 3.0, "guest's_Hirshfeld_moment_μB": 2.55, "highest_filled_level": {"over_the_film's_valence_edge_eV": 0.55, "share_on_the_guest": 0.83}, "lowest_empty_level": {"over_the_film's_valence_edge_eV": 2.34, "share_on_the_guest": 0.82}, "atoms_within_3.6_Å_of_the_guest_xyz": "O 1.51 -1.11 -0.54; O -0.19 -0.33 1.92; O 0.07 0.88 -1.79; O -1.51 1.37 0.18; O 1.15 1.78 0.39; O -0.69 -1.58 -1.82; Zr 2.25 0.96 -1.20; Al -2.82 0.03 -0.02; Al -1.16 -0.07 -2.84; O -2.51 -1.77 0.10; Zr -0.33 2.83 -1.16; Zr -1.35 1.64 2.26; Al 1.20 -0.96 2.80; Zr -1.62 -1.97 1.99; O -2.67 -0.09 1.87; Zr 1.26 -2.08 -2.45; O -2.90 0.06 -1.87; O 2.43 0.33 2.48"}, "cell 2": {"from_its_crystal_eV": 0.39, "charge_correction_in_that_eV": 0.37, "film's_bonds_changed": {"broken": {"Zr–O": 3}, "made": {"Al–O": 1, "Zr–O": 3}}, "neighbours_Å": "O 1.98, O 2.00, O 2.03, O 2.04", "guest's_Bader_charge_e": 1.34, "cell's_moment_μB": 3.0, "guest's_Hirshfeld_moment_μB": 2.63, "highest_filled_level": {"over_the_film's_valence_edge_eV": 0.68, "share_on_the_guest": 0.83}, "lowest_empty_level": {"over_the_film's_valence_edge_eV": 2.93, "share_on_the_guest": 0.79}, "atoms_within_3.6_Å_of_the_guest_xyz": "O -0.75 1.16 1.42; O -1.69 -1.05 -0.21; O 0.55 1.77 -0.82; O 1.30 -1.57 0.10; O -0.14 0.30 -2.71; Al -0.17 2.71 0.76; O -0.25 -1.24 2.74; Al -3.12 0.01 -0.33; Zr 1.25 -2.15 -1.96; O -2.65 1.21 -1.52; Zr -1.89 0.06 2.69; Al 2.91 -1.29 0.94; O 3.13 1.21 0.23; O 2.46 -0.49 -2.24; Zr -1.06 2.29 -2.25; O 2.52 -0.32 2.31; Al 1.53 0.97 -2.93; O 1.61 2.91 1.13; Al 2.29 2.69 -0.56"}}}, "+3": {"mean_from_its_crystal_eV": {"r²SCAN": 1.7, "r²SCAN+rVV10": 1.59, "PBEsol": 2.11}, "mean_from_the_free_atom_eV": {"r²SCAN": -2.93, "r²SCAN+rVV10": -3.3, "PBEsol": -3.71, "HSE06": -2.58, "DD-PBE0": -2.61}, "r²SCAN_lowest_sites": {"cell 1": {"from_its_crystal_eV": 2.07, "charge_correction_in_that_eV": 0.84, "film's_bonds_changed": {"broken": {"Zr–O": 1}, "made": {"Al–O": 1}}, "neighbours_Å": "O 1.86, O 1.87, O 1.92, O 1.94, O 1.95, O 2.03", "guest's_Bader_charge_e": 1.45, "cell's_moment_μB": 0.0, "guest's_Hirshfeld_moment_μB": 0.01, "highest_filled_level": {"over_the_film's_valence_edge_eV": -0.28, "share_on_the_guest": 0.66}, "lowest_empty_level": {"over_the_film's_valence_edge_eV": 2.12, "share_on_the_guest": 0.65}, "atoms_within_3.6_Å_of_the_guest_xyz": "O -0.23 0.43 -1.80; O -1.78 -0.58 -0.10; O -0.03 -0.55 1.84; O 0.99 -1.63 -0.39; O 1.73 0.83 -0.36; O -0.41 1.81 0.82; Al 0.88 -1.99 1.37; Al 0.37 1.23 2.38; Zr 0.33 2.40 -1.30; Zr -2.29 0.53 -1.85; O 2.13 0.95 2.22; Zr 2.99 -0.84 -1.08; O -1.76 2.51 -1.28; Zr -2.15 -2.11 1.42; O -0.31 -3.19 1.43; O -0.31 -1.95 -2.97"}, "cell 2": {"from_its_crystal_eV": 1.32, "charge_correction_in_that_eV": 0.6, "film's_bonds_changed": {"broken": {"Al–O": 2, "Zr–O": 7}, "made": {"Al–O": 6, "Zr–O": 6}}, "neighbours_Å": "O 1.77, O 1.81, O 1.92, O 1.95", "guest's_Bader_charge_e": 1.62, "cell's_moment_μB": 4.0, "guest's_Hirshfeld_moment_μB": 2.98, "highest_filled_level": {"over_the_film's_valence_edge_eV": -0.35, "share_on_the_guest": 0.63}, "lowest_empty_level": {"over_the_film's_valence_edge_eV": 1.33, "share_on_the_guest": 0.76}, "atoms_within_3.6_Å_of_the_guest_xyz": "O 0.05 -0.10 1.77; O 1.09 0.47 -1.36; O -0.98 -1.13 -1.21; O -1.46 1.24 -0.38; O 2.16 -1.56 -0.02; Al 2.75 -0.05 -0.77; Zr -0.21 -0.21 -2.95; O 2.70 0.73 1.07; Zr -2.92 -0.12 -1.05; Al -0.72 1.35 2.75; O -0.43 -3.12 0.48; Zr 1.97 -0.36 2.56; Al -1.50 2.89 0.22; Al -1.68 -2.80 -0.76; O -2.96 -1.85 0.11; O -0.88 2.91 1.88"}}}}, "doubts": ["Some of these results are doubtful; see the notes after them."], "notes_on_the_results": {"doubts": ["At charge −1 in cell 2, in r²SCAN, r²SCAN+rVV10, PBEsol, HSE06 and DD-PBE0, an electron lies in the film, away from the guest.", "At charge 0 in cell 2, in r²SCAN, r²SCAN+rVV10, PBEsol, HSE06 and DD-PBE0, an electron lies in the film, away from the guest.", "At charge 0, the cells' sites rank quite differently in PBEsol than in r²SCAN, so the mean there is probably too high, and its levels unsure.", "At charge +2 in cell 1, the state in PBEsol has a moment of about 1 μB, but the structure was found with 3.", "At charge +3, the cells' sites rank quite differently in DD-PBE0 than in r²SCAN, so the mean there is probably too high, and its levels unsure."]}, "run_times": ["the guest's starting places, by geometry alone, 2 runs: 11 to 23 s each on 4 vCPUs (Intel Xeon).", "relaxations with a learned potential, and not DFT, 20 runs (111 atoms): 7 to 15 s each on one shared H100.", "relaxations at each charge, in r²SCAN at the searches' cutoff, in our DFT code, 2 runs (111 atoms): 371 to 408 s each on one H100.", "relaxations at each charge, in r²SCAN at the searches' cutoff, in our DFT code, 10 runs (111 atoms): 536 to 2,081 s each on 4 vCPUs (AMD EPYC, AMD EPYC 9755).", "single points in r²SCAN, then r²SCAN+rVV10, then PBEsol, with the search for lower states, in our DFT code, 12 runs (110 to 111 atoms): 90 to 2,078 s each on 8 vCPUs (AMD EPYC, AMD EPYC 9755, Intel Xeon).", "single points in HSE06, then DD-PBE0, with the search for lower states, in our DFT code, 2 runs (110 atoms): 14 to 20 s each on one H200.", "relaxations of the film with the guest taken out, in r²SCAN at the searches' cutoff, in our DFT code, 4 runs (110 atoms): 176 to 623 s each on 4 vCPUs (AMD EPYC, AMD EPYC 9755).", "single points in r²SCAN, with the search for lower states, in our DFT code, 4 runs (110 atoms): 143 to 223 s each on 8 vCPUs (AMD EPYC 9755).", "single points in HSE06, then DD-PBE0, with the search for lower states, in our DFT code, 10 runs (111 atoms): 33 to 121 s each on one H100.", "the free atom in r²SCAN, in our DFT code (1 atoms): 367 s on 8 vCPUs (AMD EPYC).", "the free atom in r²SCAN+rVV10, in our DFT code (1 atoms): 169 s on 8 vCPUs (AMD EPYC).", "the free atom in PBEsol, in our DFT code (1 atoms): 37 s on 8 vCPUs (AMD EPYC).", "the free atom in HSE06, in our DFT code (1 atoms): 197 s on 8 vCPUs (AMD EPYC).", "the free atom in DD-PBE0, in our DFT code (1 atoms): 283 s on 8 vCPUs (AMD EPYC).", "the guest's own crystal, relaxed in r²SCAN, in our DFT code (2 atoms): 24 s on 8 vCPUs (AMD EPYC).", "the guest's own crystal, relaxed in r²SCAN+rVV10, in our DFT code (2 atoms): 17 s on 8 vCPUs (AMD EPYC).", "the guest's own crystal, relaxed in PBEsol, in our DFT code (2 atoms): 10 s on 8 vCPUs (AMD EPYC)."]}